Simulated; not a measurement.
{"formula": "Ba3Fe2TiO9", "space_group": "P6_3mc", "property": "piezoelectric response", "method": {"name": "r²SCAN+U (U = 2.5 eV on Fe and 1.4 eV on Ti), from the Berry phases and stresses of strained cells, the Born charges and the vibrations at Γ, at 0 K, with those charges from Berry phases, and with the electronic permittivity in HSE06, in its magnetic order", "program": "dft", "known_error": "In our tests of r²SCAN on three crystals like wurtzite, d₃₃ was 2 to 20% from the measured one, and a soft crystal's coefficients, or those whose electrons' and atoms' parts largely cancel, can be much further off; none of those tests was on a magnet."}, "notes": ["Perturbation theory here doesn't take r²SCAN with spin, so the electronic permittivity, on which k² and g rest in part, is HSE06's. In our tests HSE06's electronic permittivity was 5% below the measured one in MnO, and 7 to 25% below PBEsol+U's in four oxides.", "The coefficients are the independent ones of one domain, in Voigt's notation, with x along a and y in the plane of a and b. e is for a held strain, and d for a free crystal. Both change sign in the inverted crystal.", "The remaining notes are on the crystal's structure and ground state.", "In our tests on oxides, the gap in r²SCAN with a U missed measured ones by 0.5 eV on average, and was about as often too wide as too narrow.", "r²SCAN+U can choose the wrong magnetic order, or give one to a crystal that really has none."], "caution": "Some of these results are doubtful; see the notes after them.", "structure": {"cell": {"a": 5.699, "c": 13.914}, "sites": [["Ba", "2a", 0, 0, 0], ["Ba", "2b", "1/3", "2/3", 0.1519], ["Ba", "2b", "1/3", "2/3", 0.8338], ["Fe", "2a", 0, 0, 0.247], ["Fe", "2b", "1/3", "2/3", 0.5906], ["Ti", "2b", "1/3", "2/3", 0.3972], ["O", "6c", 0.1672, 0.8328, 0.3314], ["O", "6c", 0.1723, 0.8277, 0.6662], ["O", "6c", 0.48, 0.52, 0.5038]], "relaxed_in": "r²SCAN+U (U = 2.5 eV on Fe and 1.4 eV on Ti)", "starting_structure": "a calculated one from the Materials Project"}, "values": {"largest_longitudinal_e_C_per_m2": 1.82, "largest_longitudinal_d_pC_per_N": 6.8, "largest_shear_d_pC_per_N": 5.0, "size_of_hydrostatic_d_pC_per_N": 7.1, "largest_longitudinal_g_mV_m_per_N": 21.3, "largest_thickness_coupling_k2_percent": 3.9, "largest_shear_thickness_coupling_k2_percent": 0.7, "largest_clamped_film_e31f_C_per_m2": 0.44, "largest_harvesting_figure_GPa": 0.7, "e_C_per_m2": {"e15": -0.05, "e31": -0.5, "e33": -1.82}, "d_pC_per_N": {"d15": -0.8, "d31": -0.1, "d33": -6.8}, "elastic_constants_GPa": {"C11": 247, "C12": 88.9, "C13": 66.8, "C33": 264, "C44": 59.5}}, "ground_state": {"method": "r²SCAN+U", "program": "dft", "energy_above_hull_meV_per_atom": 10, "magnetic_order": "antiferromagnetic"}, "notes_on_the_results": {"notes": ["The longitudinal e is largest in size along c, at −1.82 C/m². Of that, −0.20 comes from the electrons with the atoms held, and −1.62 from the atoms' shifts.", "A plate's most nearly longitudinal thickness vibration has a coupling k² of up to 3.9%, with the plate's normal along c. Along it, the static permittivity with the cell held is 34.9, and the stiffness against stretching is 264 GPa. A shear thickness vibration's k² is up to 0.7%, with the normal along any direction 48° from c. Its motion is along (x, y, z) = (−0.67, 0.00, 0.74) if the normal lies between x and z, with an e of 0.43 C/m² in size and a stiffness at zero field of 93.7 GPa. The static permittivity along that normal is 31.5.", "In a film that its substrate holds in the plane, the transverse coefficient e₃₁,f, which is the charge on its faces for a stretch in the plane, is up to 0.44 C/m² in size, with the film's normal along any direction 59° from c. With that normal, e₃₁,f is −0.44 C/m² for a stretch along (x, y, z) = (−0.51, 0.00, 0.86) if the normal lies between x and z, against −0.10 for one across that. Of the −0.44, −0.19 comes from the electrons with the atoms held, and −0.25 from the atoms' shifts, to which the vibration at 209 cm⁻¹ (59% Fe and 37% O, by kinetic energy) gives −0.42. The harvesting figure e₃₁,f²/ε is up to 0.70 GPa, with the normal along any direction 60° from c, where the film's relative permittivity is 30.5.", "In size, the largest longitudinal d is 6.8 pC/N, along c. The largest voltage coefficient g of a plate with electrodes on its faces, which is d over the free crystal's permittivity, both along its normal, is 21.3 mV m/N, along c. The largest shear coefficient of any cut is 5.0 pC/N in size, with the field along any direction 37° from c, and the shear in a plane that contains the field. The hydrostatic coefficient, which is the polarisation that an equal pressure on all sides gives, is 7.1 pC/N in size. For a field along the polar axis, in whichever sense gives the larger result, the least of the three principal strain coefficients is 0.1 pC/N. That is no further from zero than its error of 0.8 pC/N, so its sign isn't settled.", "For comparison, the crystal was relaxed again and calculated wholly in PBEsol, with a U of 3.5 eV on Fe. Its volume there is 2.2% smaller. Its gap on the k-mesh is then 0.98 eV. That gives a largest longitudinal e of 2.01 C/m² and d of 7.8 pC/N. That relaxation, and any run in PBEsol with phonons or Berry phases, count in this record's times, but not in its values."]}, "run_times": {"this_property": ["r²SCAN+U finite-difference Γ-point phonons with their ground state (30 atoms, 108 k-points, spin-polarised): 18 min on 16 vCPUs (AMD EPYC).", "r²SCAN+U single point with Berry-phase polarisation, 30 runs (30 atoms, spin-polarised): from 23 s (108 k-points) to 2.5 min (147 k-points) on 16 vCPUs, summing to 34 min.", "HSE06 single point (30 atoms, 32 k-points, spin-polarised): 99 s on 16 vCPUs (AMD EPYC).", "HSE06 DFPT permittivity and Born charges with their ground state (30 atoms, 32 k-points, further k-points of its own for the field's response, spin-polarised): 27 min on 32 vCPUs (Intel Xeon).", "PBEsol+U single point (30 atoms, 32 k-points, spin-polarised): 31 s on 4 vCPUs (AMD EPYC).", "PBEsol+U single point (30 atoms, 147 k-points, spin-polarised): 28 s on 16 vCPUs (AMD EPYC).", "PBEsol+U relaxation (30 atoms, 75 k-points, spin-polarised, 7 steps): 44 s on 16 vCPUs (AMD EPYC).", "PBEsol+U single point with band energies, 2 runs (30 atoms, 147 k-points, spin-polarised): 31 s (bands at 18 k-points) and 47 s (bands at 59 k-points) on 16 vCPUs (AMD EPYC).", "PBEsol+U DFPT Γ-point phonons, permittivity and Born charges with their ground state (30 atoms, 108 k-points, further k-points of its own for the field's response, spin-polarised): 16 min on 16 vCPUs (Intel Xeon).", "PBEsol+U single point with Berry-phase polarisation, 5 runs (30 atoms, 108 k-points, spin-polarised): 25 to 95 s each on 16 vCPUs, summing to 4.3 min.", "Together these used 35 vCPU-hours."]}}